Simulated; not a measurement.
{"material": "amorphous Al₀.₇Ti₀.₃O₁.₄₁N₀.₁₆ on GaN", "family": "amorphous insulators on GaN and silicon carbide", "design": {"channel": "GaN", "host": "Al", "guest": "Ti", "share": 0.3, "nitrogen": 0.1}, "what": "band alignment of amorphous Al₀.₇Ti₀.₃O₁.₄₁N₀.₁₆ on GaN(0001)", "method": "The line-up is the mean of 10 stacks in r²SCAN, and the insulator's edges are the median of 6 vibrating cells in dielectric-dependent PBE0. All were quenched with the learned potential PET-MAD. The channel's edges are HSE06's, with spin–orbit coupling. The code is our DFT code, but for the channel's lattice and spin–orbit shift and the permittivity, which are VASP's. The interfaces are abrupt, with no interlayer. A stack has a gap if r²SCAN gives it over 0.3 eV at its one k-point. The others are averaged in, and the barriers are unsound if they are the majority. The optical permittivity is from r²SCAN in VASP.", "check_against_measurements": {"summary": "Barriers for holes were compared with 18 photoemission values from three groups, mostly of simple oxides on GaN. A change of insulator within one group's values was 0.63 eV off, against 1.03 eV for predicting no change, but among the metal oxides alone it was hardly better than predicting no change. Barriers for electrons failed the same check (1.6 eV off, no better than no change), and oxynitrides, the interface's own dipole and the other properties are unchecked.", "properties": {"barrier for holes": {"bar": "missed, with an error in a change of 0.63 eV, where 0.5 was allowed and predicting no change gives 1.03", "least_change_taken_as_resolved": "0.65 eV"}}, "failed": {"barrier for electrons": "an error in a change of 1.63 eV, against a bar of 0.50 and 1.60 for predicting no change"}}, "known_limit": "Against 12 measured cases on GaN and SiC, ten of this method's conduction edges were within about 0.8 eV, as often high as low. MgO's was about 3 eV too low, and that of an oxide of Al and Ti 1.5 eV too high. So a change in the barrier for electrons between insulators was no better than predicting none.", "caveats": ["By our own rule, a cell is partly crystallised if its cations' strongest Bragg peak is over half a perfect crystal's. Glassy ones have 0.15 to 0.4 of it, and some lie between.", "The hybrid's gaps of these glasses can miss those of real films by about 2 eV either way. Silica's is 9.9 eV against a measured 8.9 (Afanas'ev and Stesmans, 2000), and MgO's barriers on GaN are 2.3 eV for holes and 0.1 for electrons, against a measured 1.2 and 2.8 (Supardan and colleagues, 2019)."], "why_null": "On GaN, this method put the conduction edge about 3 eV too low for MgO, and 1.5 eV too high for an oxide of Al and Ti, so it gives no barrier for electrons for insulators like those.", "against_photoemission": "This very pair wasn't compared. In the check's Al₀.₆₄Ti₀.₃₆O₁.₆₈ on GaN, the insulator's conduction edge over the channel's valence edge is 1.55 eV above one group's measured value, and the barrier for holes is 0.66 eV above one group's measured value. Nitrogen moves the valence edge, and this design may miss by another amount.", "percent_of_stacks_with_a_gap": 100.0, "channel_gap_ev": 3.154, "values": {"electron_barrier_ev": null, "hole_barrier_ev": 0.635, "insulator_gap_ev": 5.374, "density_g_cm3": 3.079, "optical_permittivity": 3.427}, "standard_errors_of_sampling": {"electron_barrier_ev": null, "hole_barrier_ev": 0.134, "insulator_gap_ev": 0.165, "density_g_cm3": 0.048, "optical_permittivity": 0.032}, "partly_crystallised_but_counted_with_the_rest": {"stacks": "0 of 10", "cells_of_the_glass": "0 of 6"}, "definitions": "The barrier for holes is the channel's valence edge less the insulator's, and that for electrons is the insulator's conduction edge less the channel's. By our own rule, the glass's valence edge passes over one filled level for every 20 anions, which in oxides usually puts it 0.2 to 0.7 eV under the highest, and with nitrogen can put it further. Its conduction edge passes over up to as many empty levels that are spread over fewer than ten atoms.", "run_times": ["r²SCAN and HSE06 on the channel's crystal in our DFT code (4 atoms): 11 s on 16 vCPUs (Intel Xeon).", "melt, quench and vibrations of the glass with PET-MAD, 6 runs (121 atoms): 2,040 to 2,513 s each on 4 vCPUs (AMD EPYC).", "r²SCAN relaxation of the glass in our DFT code, 6 runs (121 atoms): 172 to 491 s each on 16 vCPUs (AMD EPYC, Intel Xeon).", "levels of the glass in our DFT code, once with HSE06 and twice with dielectric-dependent PBE0, 6 runs (121 atoms): 249 to 931 s each on 16 vCPUs (AMD EPYC, Intel Xeon).", "melt and quench of the insulator on the channel with PET-MAD, 10 runs (305 atoms): 1,387 to 2,086 s each on 16 vCPUs (AMD EPYC, Intel Xeon).", "r²SCAN relaxation of the stack in our DFT code, 10 runs (395 atoms): 350 to 659 s each on 16 vCPUs (AMD EPYC, Intel Xeon)."]}